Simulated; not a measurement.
{"formula": "AgBi2Se3Cl", "space_group": "P2_1/m", "property": "point defect", "of": {"defect": "F on Se's site", "site": ["Se", "2e", 0.69, 0.25, 0.5884]}, "method": {"name": "HSE06 supercell at one k-point, with the atoms held where r²SCAN+rVV10 left them after a search in PBEsol, and corrected for its size", "program": "VASP 6.6.1, with our DFT code for the band gap and the permittivities, and pydefect 0.10.1 for the correction"}, "notes": ["Charges from +1 to −1 were calculated, in a supercell of 56 atoms whose images lie 11.5 Å apart. There, at one mean-value k-point, away from Γ, VASP relaxed 13 defect structures with PBEsol, and then, with r²SCAN+rVV10, the best at each charge that the defect held. A relaxation stops, often at its first step in the second functional, once it is predicted to gain under 4 meV more in the first or 8 meV in the second, and that gain is counted. One that runs out of steps may have up to 50 meV left. The size correction (after Kumagai and Oba) uses a static permittivity of 21 to 115 by axis. Of three sites it is on the one that is lowest at a charge of +1, by 0.13 and 0.22 eV in PBEsol. Its other charges were started only there, and on another site its levels may differ.", "Only the nearest neighbours are listed, so longer bonds may be left out.", "A shallow level's depth isn't the hybrid's own, since the model takes its mass and permittivity from the study in r²SCAN.", "The remaining notes are on the crystal's structure and ground state.", "r²SCAN+rVV10 puts Cu's and Ag's filled d levels too high, so such a compound's gap is typically 0.6 to 1.1 eV too narrow, and can close.", "With spin–orbit coupling a gap in r²SCAN+rVV10 is usually too narrow, so it needn't be nearer the real one than the gap without."], "values": {"host_band_gap_eV": 1.1, "stable_charges": [1, 0], "transition_levels": [{"charges": "+1/0", "above_valence_band_eV": 1.1, "below_conduction_band_eV": 0.0, "kind": "shallow donor"}]}, "structure": {"cell": {"a": 8.025, "b": 4.105, "c": 11.145, "beta": 104.13}, "sites": [["Ag", "2e", 0.0488, 0.25, 0.4136], ["Bi", "2e", 0.1912, 0.25, 0.9329], ["Bi", "2e", 0.5334, 0.25, 0.3425], ["Se", "2e", 0.0458, 0.25, 0.151], ["Se", "2e", 0.2024, 0.25, 0.6649], ["Se", "2e", 0.69, 0.25, 0.5884], ["Cl", "2e", 0.5948, 0.25, 0.9021]], "relaxed_in": "r²SCAN+rVV10", "starting_structure": "a measured one from the Crystallography Open Database"}, "ground_state": {"method": "r²SCAN+rVV10", "program": "our DFT code", "energy_above_hull_meV_per_atom": 0, "magnetic_order": "none"}, "notes_on_the_results": {"notes": ["VASP then ran HSE06 on four of the defect's structures and on the perfect cell, with the atoms held. Those are the states that were stable in r²SCAN or might become so, and the hybrid hasn't tested any other charge. The valence-band top is the perfect cell's highest level, moved by r²SCAN's step from its k-point to the true top, and the gap of 1.1 eV is HSE06's by our DFT code. These values leave out spin–orbit coupling, which narrows the ground state's gap by 0.23 eV.", "As the Fermi level rises through the gap, the defect's charge goes from +1 to 0. (+1/0) is shallow: no deeper state of its electron was found, and a hydrogen-like model with a calculated band mass of 0.29 free-electron masses binds it by under 0.01 eV. No negative state was found to be stable in the gap (though the crossing (+1/−1) lies only 0.26 eV inside the conduction band).", "Counting from the valence-band top, the study from r²SCAN+rVV10's energies, in the same gap, has (+1/0) shallow, under 0.01 eV from the conduction-band bottom by a hydrogen-like model.", "At a charge of +1, it has 3 Bi at 2.22 to 2.83 Å, where Se had 3 Bi at 2.72 to 2.95 Å and 2 Ag at 2.94 Å (of which 2 Ag are now 3.26 to 3.34 Å away), and lies 0.7 Å off the site."], "on_the_method": {"known_error": "Twenty donors' levels were 0.13 eV from measured ones on average, but the eight deeper than 0.1 eV were 0.3 off and the worst 1.2."}}, "run_times": {"this_property": ["Our DFT code, r²SCAN single point (14 atoms, 30 k-points): 15 s on 4 vCPUs (AMD EPYC).", "Our DFT code, r²SCAN single point (14 atoms, 120 k-points): 10 s on 16 vCPUs (AMD EPYC).", "Our DFT code, r²SCAN single point with band energies, 2 runs (14 atoms, 70 k-points): 16 s (bands at 79 k-points) and 20 s (bands at 134 k-points) on 16 vCPUs (AMD EPYC).", "Our DFT code, r²SCAN single point with band energies, 3 runs (14 atoms, 70 k-points): from 20 s (bands at 5 k-points) to 22 s (bands at 10 k-points) on 4 vCPUs (AMD EPYC), summing to 63 s.", "Our DFT code, HSE06 single point with band energies (14 atoms, 48 k-points, bands at 6 k-points): 5.1 min on 16 vCPUs (AMD EPYC).", "Our DFT code, HSE06 single point (14 atoms, 48 k-points): 3.6 min on 16 vCPUs (AMD EPYC).", "Our DFT code, r²SCAN single point with band energies (14 atoms, 70 k-points, bands at 4 k-points): 19 s on 4 vCPUs (AMD EPYC).", "Our DFT code, r²SCAN DFPT Γ-point phonons, permittivity and Born charges with their ground state (14 atoms, 70 k-points, 270-point k-mesh for the density and further k-points of its own for the field's response): 5.3 min on 16 vCPUs (AMD EPYC).", "Our DFT code, r²SCAN DFPT Γ-point phonons with their ground state (14 atoms, 240 k-points): 2.6 min on 16 vCPUs (AMD EPYC).", "pydefect, finite-size charge corrections, 14 runs: 2 to 4 s each on 4 vCPUs, summing to 36 s.", "Its runs, timed or not, include those on the perfect crystal, and the semilocal search for the defect's structures."]}}